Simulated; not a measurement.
{"formula": "GaAs", "space_group": "P4_2/mnm", "property": "refractive index and optical absorption", "method": {"name": "r²SCAN+rVV10 by independent particles, moved to HSE06's gap, without excitons, local fields, phonons or spin–orbit coupling", "program": "dft", "known_error": "In our tests on 54 crystals with direct gaps over 1.2 eV, it missed the refractive index measured below the gap by 3% on average, while Abbe numbers were about a quarter too high, and absorption near the edge was often only half the measured."}, "notes": ["The onsets share the error of HSE06's gap. In our tests on 150 semiconductors to which it gave 1 to 4 eV, HSE06 missed the measured gap by 0.3 eV on average, and was up to about 1 eV too narrow in ionic ones."], "caution": "Some of these results are doubtful; see the notes after them.", "structure": {"cell": {"a": 6.891, "c": 3.998}, "sites": [["Ga", "4f", 0.1755, 0.1755, 0], ["As", "4g", 0.1832, 0.8168, 0]], "relaxed_in": "r²SCAN+rVV10", "starting_structure": "a calculated one from the Alexandria database"}, "values": {"refractive_index_at_long_wavelengths": 3.16, "electronic_permittivity": 9.98, "refractive_index_at_589_nm": 3.56, "refractive_index_at_589_nm_by_polarisation": {"across c": 3.6, "along c": 3.48}, "birefringence_at_long_wavelengths": 0.09, "birefringence_at_589_nm": 0.118, "abbe_number": null, "onset_of_direct_absorption_at_1_per_μm_eV": 1.57, "onset_above_band_gap_eV": 0.21, "onset_of_direct_absorption_at_10_per_μm_eV": 2.76, "direct_absorption_at_589_nm_per_μm": 5.3, "efficiency_of_an_ideal_solar_cell_0.5_μm_thick_by_direct_absorption_percent": 25.8}, "measured": ["Measured on GaAs (F-43m): electronic permittivity 10.88 (300 K).", "Measured on GaAs (cubic, F-43m): electronic permittivity 10.9.", "Measured on GaAs (zincblende, F-43m): refractive index 3.3 (300 K).", "Measured on GaAs (F-43m): refractive index 3.3 (below the gap).", "Measured on GaAs (F-43m): refractive index 3.3 (298 K).", "Measured on GaAs (F-43m): refractive index 3.5.", "Measured on GaAs (F-43m): refractive index 3.4 (at 1360 nm).", "Measured on GaAs (F-43m): refractive index 3.37 (at 1600 nm)."], "ground_state": {"method": "r²SCAN+rVV10", "program": "dft", "energy_above_hull_meV_per_atom": 94, "magnetic_order": "none"}, "notes_on_the_results": {"notes": ["Every transition is moved up by 0.39 eV, which makes the least direct gap 1.49 eV, as in HSE06. The band gap in HSE06 is 1.36 eV, and without phonons nothing is absorbed between the two.", "The transition across r²SCAN+rVV10's least direct gap, at Γ, is allowed: its Kane energy 2|p|²/m is 11.45 eV, as a mean over polarisations (17 across c and 0.00 along c). That is summed over the 2 transitions within about 0.03 eV of the lowest. Another strong transition lies only 0.15 eV higher, and isn't counted.", "Some polarisation reaches 1 per μm at 1.53 eV, and at 1.66 eV all of them do, a spread of 0.13 eV. By axis, it is first reached at 1.53 eV across c and 1.66 eV along c.", "Up to 8 eV, the mean ε₂, smoothed by 0.1 eV, has peaks of 20 at 3.8 eV and 18 at 4.5 eV.", "Light of 589 nm lies above the direct gap, so the index there is the real part of a complex one, which we haven't tested and which can change fast with the wavelength. The mean index rises by 0.2380 from 656 to 486 nm, for an Abbe number of 10.8, which doesn't count, since the crystal absorbs at or near those wavelengths.", "Sunlight (AM1.5G) offers 34.4 mA/cm² above the band gap of 1.36 eV, of which a film 500 nm thick on a mirror, with no reflection at its front, absorbs 26.6 by direct transitions. With only the radiative loss of a perfect absorber with that gap, a film's efficiency would be 25.8%.", "Spin–orbit coupling, which is left out, narrows the band gap by 0.10 eV, and may move the onsets by as much.", "The remaining notes are on the crystal's structure and ground state.", "The crystal lies 94 meV per atom above another structure of this formula, a measured one (COD 9008845) in space group F-43m.", "At its size, the gap in r²SCAN+rVV10 is typically 20 to 40% too narrow, by our tests, and can be under half the real one."]}, "run_times": {"this_property": ["HSE06 single point with band energies (8 atoms, 108 k-points, bands at 2 k-points): 33 s on 16 vCPUs (AMD EPYC).", "r²SCAN+rVV10 single point with independent-particle optics, 2 runs (8 atoms, 160 k-points): 15 s (1 k-point for the optics, 13 empty bands) and 2.7 min (36 empty bands, k·p interpolation between the k-points) on 4 vCPUs (AMD EPYC).", "Together these used 21 vCPU-minutes."]}}